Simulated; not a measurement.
{"formula": "LaCuMgSe3", "space_group": "P2_1/m", "property": "effective masses", "method": {"name": "r²SCAN without spin–orbit coupling or phonons, as the bare bands' conductivity masses, averaged over each edge's carriers at 300 K", "program": "The DFT code and BoltzTraP2 26.3.1", "known_error": "In our tests against HSE06 with spin–orbit coupling, r²SCAN's mean masses were 8% off for the electrons of 12 semiconductors and 13% off for the holes of nine, which were mostly too light."}, "notes": ["A carrier's mass is the harmonic mean over directions.", "The distance to the next band is the least at one k-point, among the states within 0.1 eV of the edge.", "Values are capped at 50 mₑ. A heavier mass is only rough, and the interpolation's noise can make it far too light.", "Coordinates of k are in the reciprocal axes of the conventional cell.", "The remaining notes are on the crystal's structure and ground state.", "r²SCAN puts Cu's and Ag's filled d levels too high, so such a compound's gap is typically 0.6 to 1.1 eV too narrow, and can close."], "values": {"electron_mass_mₑ": 0.53, "electron_masses_by_direction_mₑ": {"at 3° from a": 0.35, "along b": 0.5, "at 3° from the normal to the ab plane": 1.3}, "electron_density_of_states_mass_mₑ": 0.59, "effective_density_of_conduction_states_at_300_K_per_cm3": 1.1e+19, "conduction_bottom_at": "zone-boundary point k = (0, 0, 0.5)", "distance_to_the_next_conduction_band_eV": 0.33, "hole_mass_mₑ": 1.2, "hole_masses_by_direction_mₑ": {"along b": 0.46, "at 3° from a": 3.7, "at 3° from the normal to the ab plane": "over 50"}, "hole_density_of_states_mass_mₑ": 2.5, "effective_density_of_valence_states_at_300_K_per_cm3": 1e+20, "valence_top_at": "Γ", "distance_to_the_next_valence_band_eV": 0.18}, "structure": {"cell": {"a": 8.068, "b": 4.011, "c": 8.76, "beta": 103.18}, "sites": [["La", "2e", 0.1872, 0.25, 0.2431], ["Cu", "2e", 0.0754, 0.25, 0.577], ["Mg", "2e", 0.6607, 0.25, 0.1537], ["Se", "2e", 0.1022, 0.25, 0.8629], ["Se", "2e", 0.5688, 0.25, 0.8414], ["Se", "2e", 0.7611, 0.25, 0.478]], "relaxed_in": "r²SCAN", "starting_structure": "a calculated one from the Alexandria database"}, "ground_state": {"method": "r²SCAN", "program": "dft", "energy_above_hull_meV_per_atom": 12, "magnetic_order": "none"}, "notes_on_the_results": {"notes": ["Holes, whose edge lies at Γ: 0.46 mₑ along b, 3.68 at 3° from a and 56 at 3° from the normal to the ab plane, with a harmonic mean of 1.23. Their density-of-states mass, with all bands and valleys, is 2.53 mₑ. At the edge's own wavevector, the next band lies 0.24 eV lower. Among the states within 0.1 eV of the edge, that vertical distance falls to about 0.18 eV."]}, "run_times": {"this_property": ["r²SCAN single point with band energies, 5 runs (12 atoms, 36 k-points): from 12 s (bands at 63 k-points) to 18 s (bands at 320 k-points) on 16 vCPUs (AMD EPYC), summing to 74 s.", "r²SCAN single point with band energies (12 atoms, 36 k-points, bands at 26 k-points): 20 s on 4 vCPUs (AMD EPYC).", "BoltzTraP2, band interpolation and Boltzmann transport (12 atoms, 4 bands, 469 irreducible k-points): 25 s on 4 vCPUs (AMD EPYC).", "Together these used 23 vCPU-minutes."]}}